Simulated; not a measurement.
{"formula": "BaMgAu4Ga2", "space_group": "R-3m", "property": "electric field gradients and quadrupole couplings", "method": {"name": "r²SCAN", "program": "dft", "known_error": "In our tests on 74 crystals, 83 quadrupole couplings of various elements lay typically 10% from the measured ones, and within 25% four times in five, though small ones can be far off."}, "notes": ["Spin–orbit coupling is left out, which can move the gradients at and beside Au. In our tests it moved some heavy elements' by next to nothing, and Bi's in Bi₂Se₃ by over half."], "caution": "Some of these results are doubtful; see the notes after them.", "structure": {"cell": {"a": 4.508, "c": 29.063}, "sites": [["Ba", "3a", 0, 0, 0], ["Mg", "3b", 0, 0, 0.5], ["Au", "6c", 0, 0, 0.1377], ["Au", "6c", 0, 0, 0.4071], ["Ga", "6c", 0, 0, 0.2386]], "relaxed_in": "r²SCAN", "starting_structure": "a calculated one from the Alexandria database"}, "values": {"sites": null}, "ground_state": {"method": "r²SCAN", "program": "dft", "energy_above_hull_meV_per_atom": 110, "magnetic_order": "none"}, "notes_on_the_results": {"notes": ["The gradients are for atoms at rest. Vzz is the tensor's principal value of largest size, in 10²¹ V/m², and η its asymmetry. C_Q is the size of eQVzz/h, for ¹⁹⁷Au, which has spin 3/2 and Q = +547 mb (Stone, IAEA, INDC(NDS)-0833, 2021). A site's number counts its element's sites in the structure's order. None is given as a value, since a gradient at Au didn't settle.", "The gradient at Au1 didn't settle, since its Vzz of about +0.45 changes by 0.43 on a coarser mesh of k-points.", "At Au2, Vzz = +16.0 along c (towards a neighbouring Mg) and η = 0, so ¹⁹⁷Au has C_Q = 211 MHz and its NQR line at 106 MHz.", "By Löwdin's projections, Au2's d orbitals hold 9.66 electrons, and dxy + dx²−y² − (dxz + dyz)/2 − dz² is −0.05, with z along the axis of Vzz. These counts move charge from anions to cations, so they compare only between sites with like neighbours, and to about 0.03 electron. A positive imbalance makes Vzz more positive, but uneven p orbitals, which aren't counted, often outweigh it.", "Vzz at other sites: Ba −4.52, Mg +0.66, Ga +3.53.", "At another element's site that isn't called unsure, a coarser mesh of k-points may change the gradient by up to a quarter, or by 0.04 × 10²¹ V/m² where it is small."]}, "run_times": {"this_property": ["r²SCAN single point with electric field gradients, 2 runs (8 atoms, 800 eV cutoff): 23 s (1,372 k-points) and 32 s (2,700 k-points) on 16 vCPUs (AMD EPYC).", "r²SCAN single point (8 atoms, 578 k-points): 47 s on 4 vCPUs (Intel Xeon).", "Together these used 18 vCPU-minutes."]}}